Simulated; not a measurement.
{"formula": "Ca2CoSi2", "space_group": "C2/m", "property": "plasma frequency and Fermi velocity", "method": {"name": "r²SCAN", "program": "The DFT code and BoltzTraP2 26.3.1", "known_error": "In our tests on 28 metals, its plasma frequencies missed the measured ones by 13% in the median and were mostly too high, most of all in the magnets Fe and FeSn, at 1.7 and 2.6 times the measured."}, "notes": ["BoltzTraP2 interpolated the bands from 762 irreducible k-points. The sums over the Fermi surface are at 300 K, without spin–orbit coupling, averaged over magnetic domains. The plasma frequency is Drude's, unscreened. All electrons are taken to have one mean free path λ, which isn't calculated. Correlations that make electrons heavier are left out.", "These are the figures of the magnetic order that is given, and can change much with that order.", "The remaining notes are on the crystal's structure and ground state.", "r²SCAN puts the magnetic metals Cr, Fe and Co too low in energy beside many of their compounds, so one that has been made can seem unstable, most of all where that element is among its competing phases."], "caution": "The crystal's structure or ground state is in some doubt; see the notes after the results.", "structure": {"cell": {"a": 10.885, "b": 4.177, "c": 10.15, "beta": 120.45}, "sites": [["Ca", "4i", -0.0045, 0, 0.3288], ["Ca", "4i", 0.1878, 0, 0.1046], ["Co", "4i", 0.277, 0, 0.6233], ["Si", "4i", 0.3319, 0, 0.4353], ["Si", "4i", 0.5042, 0, 0.1254]], "relaxed_in": "r²SCAN", "starting_structure": "a guess, made by putting other elements into a structure that a learned potential had relaxed, and scaling its cell"}, "values": {"plasma_frequency_eV": 1.94, "rms_fermi_velocity_1e5_m_per_s": 2.51, "resistivity_times_mean_free_path_1e-16_ohm_m2": 35.3, "lowest_plasma_frequency_eV": 1.53, "highest_plasma_frequency_eV": 2.43, "resistivity_times_mean_free_path_along_best_axis_1e-16_ohm_m2": 23.4, "resistivity_times_mean_free_path_along_worst_axis_1e-16_ohm_m2": 55.9}, "ground_state": {"method": "r²SCAN", "program": "dft", "energy_above_hull_meV_per_atom": 106, "magnetic_order": "antiferromagnetic"}, "notes_on_the_results": {"notes": ["The plasma frequency is 2.43 eV along b, 1.75 at 4° from the normal to the bc plane and 1.53 at 4° from c, with a root mean square of 1.94. On their own k-mesh, these sums have 0.46 states per eV and atom at the Fermi level.", "The resistivity times λ is 23.4 × 10⁻¹⁶ Ω m² along b, 41.2 normal to the bc plane and 55.9 along c, with a harmonic mean of 35.3.", "The remaining notes are on the crystal's structure and ground state.", "DFT often gives a metal weak moments that the real one lacks, so this one's may not be real."]}, "run_times": {"this_property": ["r²SCAN single point with band energies, 6 runs (20 atoms, 240 k-points, spin-polarised): from 73 s (bands at 102 k-points) to 3.7 min (bands at 320 k-points) on 16 vCPUs, summing to 12 min.", "BoltzTraP2, band interpolation and Boltzmann transport, 3 runs (20 atoms): from 3 s (14 bands, 102 irreducible k-points) to 5 s (16 bands, 762 irreducible k-points) on 4 vCPUs (Intel Xeon), summing to 11 s.", "Together these used 3.3 vCPU-hours."]}}